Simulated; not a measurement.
{"formula": "Mg3ZnSe4", "space_group": "P-43m", "property": "piezoelectric response", "method": {"name": "r²SCAN+rVV10, from the Berry phases and stresses of strained cells, the Born charges and the vibrations at Γ, at 0 K, with the response to a field in r²SCAN", "program": "dft", "known_error": "In our tests of r²SCAN on three crystals like wurtzite, d₃₃ was 2 to 20% from the measured one, and a soft crystal's coefficients, or those whose electrons' and atoms' parts largely cancel, can be much further off."}, "notes": ["The coefficients are the independent ones of one domain, in Voigt's notation, with x along a and y in the plane of a and b. e is for a held strain, and d for a free crystal.", "The remaining notes are on the crystal's structure and ground state.", "The gap in r²SCAN+rVV10 is typically 20 to 30% too narrow, by our tests."], "structure": {"cell": {"a": 5.857}, "sites": [["Mg", "3c", 0, 0.5, 0.5], ["Zn", "1a", 0, 0, 0], ["Se", "4e", 0.2434, 0.2434, 0.2434]], "relaxed_in": "r²SCAN+rVV10", "starting_structure": "a calculated one from the Alexandria database"}, "values": {"largest_longitudinal_e_C_per_m2": 0.24, "largest_longitudinal_d_pC_per_N": 4.3, "largest_shear_d_pC_per_N": 7.4, "size_of_hydrostatic_d_pC_per_N": 0.0, "largest_longitudinal_g_mV_m_per_N": 64.7, "largest_thickness_coupling_k2_percent": 0.9, "largest_shear_thickness_coupling_k2_percent": 2.3, "largest_clamped_film_e31f_C_per_m2": 0.21, "largest_harvesting_figure_GPa": 0.7, "e_C_per_m2": {"e14": 0.21}, "d_pC_per_N": {"d14": 7.4}, "elastic_constants_GPa": {"C11": 69.3, "C12": 47.2, "C44": 27.8}}, "ground_state": {"method": "r²SCAN+rVV10", "program": "dft", "energy_above_hull_meV_per_atom": 31, "magnetic_order": "none"}, "notes_on_the_results": {"notes": ["The longitudinal e is largest in size along [111], at +0.24 C/m². Of that, −0.55 comes from the electrons with the atoms held, and +0.79 from the atoms' shifts, to which the vibration at 279 cm⁻¹ (76% Mg and 24% Se, by kinetic energy) gives +0.51.", "A plate's most nearly longitudinal thickness vibration has a coupling k² of up to 0.9%, with the plate's normal along [111]. Along it, the static permittivity with the cell held is 7.3, and the stiffness against stretching is 92 GPa. A shear thickness vibration's k² is up to 2.3%, with the normal along [110]. Its motion is along (x, y, z) = (0.00, 0.00, 1.00), with an e of 0.21 C/m² in size and a stiffness at zero field of 27.8 GPa. The static permittivity along that normal is 7.3.", "In a film that its substrate holds in the plane, the transverse coefficient e₃₁,f, which is the charge on its faces for a stretch in the plane, is up to 0.21 C/m² in size, with the film's normal along [111]. With that normal, e₃₁,f is −0.21 C/m² for any stretch in the plane. Of the −0.21, +0.50 comes from the electrons with the atoms held, and −0.71 from the atoms' shifts, to which the vibration at 279 cm⁻¹ (76% Mg and 24% Se, by kinetic energy) gives −0.46. The harvesting figure e₃₁,f²/ε is up to 0.7 GPa, with the normal along [111], where the film's relative permittivity is 7.4.", "In size, the largest longitudinal d is 4.3 pC/N, along [111]. The largest voltage coefficient g of a plate with electrodes on its faces, which is d over the free crystal's permittivity, both along its normal, is 64.7 mV m/N, along [111]. The largest shear coefficient of any cut is 7.4 pC/N in size, with the field along [001], and the shear in the plane normal to the field. The crystal isn't polar, so an equal pressure on all sides gives no polarisation."]}, "run_times": {"this_property": ["r²SCAN+rVV10 finite-difference Γ-point phonons with their ground state (8 atoms, 5×5×5 k-mesh): 3.2 min on 4 vCPUs (Intel Xeon Platinum 8259CL).", "r²SCAN DFPT permittivity and Born charges with their ground state (8 atoms, 5×5×5 k-mesh, 5×5×5 k-mesh for the density and further k-points of its own for the field's response): 39 s on 4 vCPUs (Intel Xeon Platinum 8259CL).", "r²SCAN+rVV10 single point with Berry-phase polarisation, 3 runs (8 atoms, 5×5×5 k-mesh): 29 to 49 s each on 4 vCPUs, summing to 2.0 min.", "Together these used 24 vCPU-minutes."]}}